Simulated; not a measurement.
{"formula": "Ti2VIr", "space_group": "Ama2", "property": "magnetic ground state among collinear orders", "method": {"name": "r²SCAN", "program": "dft", "known_error": "On metals of V to Ni other than oxides and halides in our tests, it told rightly whether a magnet has a net moment or is an antiferromagnet in 82 of 96, made strong magnets' net moments 14% too large on average, and gave moments to 13 of 22 that have no magnetic order. Its competing phases and elements may have used any of our builds. Put on one zero, their energies agreed within 0.13 meV per atom in nine of ten, but about one magnetic run in fifty ended in another state."}, "notes": ["The moments are spins alone, and a site's is that within a sphere whose radius is about 0.4 of its atom's shortest bond.", "A label such as Ti1 counts that element's sites, in the structure's order.", "The values with spin–orbit coupling rest on a further run, with no atom moved and the spins started along c. All the others leave it out.", "Plain r²SCAN's moments in the antiferromagnetic metals that we tested were about right where the measured ones are large, but 1 to 2 μB too high where those are about 2 μB or less. Plain r²SCAN also gives moments, small or large, to many metals that have no magnetic order."], "caution": "Some of these results are doubtful; see the notes after them.", "values": {"magnetic_order": "antiferromagnetic", "kind_of_order_is_decided_in_this_method": true, "net_moment_μB_per_formula_unit": 0.0, "site_moments_μB": {"Ti1": [0.28, -0.28], "V": [0.71, -0.71]}, "with_spin_orbit": {"sizes_of_spin_moments_μB": {"Ti": {"from": 0.02, "to": 0.27}, "V": 0.7}}, "without_it_on_the_same_k_points": {"sizes_of_spin_moments_μB": {"Ti": {"from": 0.02, "to": 0.28}, "V": 0.72}}, "list_of_orders": [{"order": "the ground state's order (spins opposed in half of the Ti1–V pairs at 3.00 Å, all of the V–V pairs at 4.59 Å and all at 4.88 Å)", "energy_meV_per_magnetic_atom": -11.2}, {"order": "spins opposed in half of the Ti1–V pairs at 3.00 Å and all of the V–V pairs at 4.88 Å (0.8 μB on only half of the V)", "energy_meV_per_magnetic_atom": -7.8}, {"order": "spins opposed in 5/8 of the Ti1–V pairs at 3.00 Å, half of the V–V pairs at 4.59 Å and 5/8 at 4.88 Å (0.5 μB on V)", "energy_meV_per_magnetic_atom": -7.0}, {"order": "parallel spins (0.1 μB on V)", "energy_meV_per_magnetic_atom": 0}]}, "structure": {"cell": {"a": 4.972, "b": 6.928, "c": 6.914}, "sites": [["Ti", "4a", 0, 0, 0], ["Ti", "4b", 0.25, 0.1242, 0.3754], ["V", "4b", 0.25, 0.3746, 0.124], ["Ir", "4b", 0.25, 0.2473, 0.7499]], "relaxed_in": "r²SCAN", "starting_structure": "a calculated one from the Open Quantum Materials Database"}, "ground_state": {"method": "r²SCAN", "program": "dft", "energy_above_hull_meV_per_atom": 77}, "notes_on_the_results": {"notes": ["By their coarse meshes of k-points, the list's energies can be several meV off.", "The crystal lies 77 meV per atom above another structure of this formula, one from the Materials Project in space group Fm-3m.", "Spins are parallel out to 3.03 Å, and opposed in all of the V–V pairs at 4.59 Å and in all at 4.89 Å. The spins form alternating (001) layers, 3.5 Å apart.", "This is the lowest state found from 13 collinear starts. The list's distances and energies, per V, are from rougher runs with fewer k-points, on the structure relaxed from parallel spins. With the two compared states relaxed and with the full k-points, this state lies 13.1 meV per V below parallel spins. The list leaves out further states, from −4.9 up."]}}